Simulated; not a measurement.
{"formula": "HfHSeI", "space_group": "R3m", "property": "relaxed structure and formation energy", "method": {"name": "r²SCAN+rVV10", "program": "our DFT code", "known_error": "On layered crystals in our tests, it missed measured formation enthalpies by 0.08 eV per atom and volumes by 1.9% on average. Its competing phases and elements may have used any of our builds. Put on one zero, their energies agreed within 0.13 meV per atom in nine of ten, but about one magnetic run in fifty ended in another state."}, "notes": ["A learned potential took the relaxation's first steps, and DFT finished it. No distortion of lower symmetry was looked for, except any that an order of spins or orbitals brings, so the crystal may be unstable against one.", "The values with spin–orbit coupling rest on a further run, with no atom moved. All the others leave it out. In our tests on six compounds, our DFT code and VASP differed by 0.01 eV per atom on average in the coupling's effect on the formation energy.", "The hull is built from a list of measured and predicted phases of these elements, in the same method. Most of those were relaxed by a learned potential and then loosely by DFT, which in a few left the potential's cell as it was.", "In our tests the cohesive energies of 22 transition metals missed by 0.4 eV per atom on average, and a compound carries its elements' errors in proportion.", "The formation energy leaves out zero-point energy, which matters with so much hydrogen.", "Our list of phases has no other structure of this formula, so none was compared.", "The gap in r²SCAN+rVV10 is typically 20 to 30% too narrow, by our tests.", "With spin–orbit coupling a gap in r²SCAN+rVV10 is usually too narrow, so it needn't be nearer the real one than the gap without."], "values": {"formation_energy_eV_per_atom": -1.072, "energy_above_hull_meV_per_atom": 0, "cohesive_energy_eV_per_atom": 4.37, "band_gap_eV": 2.05, "gap_is_direct": false, "least_direct_gap_eV": 2.46, "density_g_per_cm3": 7.8, "volume_Å3_per_atom": 20.51, "magnetic_order": "none", "formation_energy_with_spin_orbit_eV_per_atom": -1.062, "band_gap_with_spin_orbit_eV": 1.89, "least_direct_gap_with_spin_orbit_eV": 2.28, "dimensions_of_bonding": 2, "is_polar": true, "nearest_neighbours_Å": {"Hf–H": 2.12, "Hf–Se": 2.69, "H–I": 2.89}, "neighbours": {"Hf": "3 H at 2.12 Å, 3 Se at 2.69 Å and 3 I at 2.99 Å", "H": "3 Hf at 2.12 Å", "Se": "3 Hf at 2.69 Å", "I": "3 H at 2.89 Å and 3 Hf at 2.99 Å"}, "shortest_distances_of_other_pairs_Å": {"Hf–Hf": 3.66}, "lowest_mixture_of_other_formulas": [{"formula": "HfH2Se", "space_group": "R3m", "share_of_atoms": 0.5, "formation_energy_eV_per_atom": -0.899, "structure_is_from": "OQMD"}, {"formula": "HfI4", "space_group": "C2/c", "share_of_atoms": 0.312, "formation_energy_eV_per_atom": -1.024, "structure_is_from": "the Materials Project"}, {"formula": "HfSe2", "space_group": "P-3m1", "share_of_atoms": 0.188, "formation_energy_eV_per_atom": -1.545, "structure_is_from": "the Materials Project"}], "energy_above_that_mixture_meV_per_atom": -13}, "structure": {"cell": {"a": 3.66, "c": 21.217}, "sites": [["Hf", "3a", 0, 0, 0], ["H", "3a", 0, 0, 0.3401], ["Se", "3a", 0, 0, 0.5885], ["I", "3a", 0, 0, 0.7665]], "relaxed_in": "r²SCAN+rVV10", "before_relaxation": {"source": "a calculated one from the Alexandria database", "space_group": "R3m", "cell": {"a": 3.675, "c": 22.171}, "sites": [["Hf", "3a", 0, 0, 0], ["H", "3a", 0, 0, 0.34], ["Se", "3a", 0, 0, 0.5913], ["I", "3a", 0, 0, 0.7626]]}}, "notes_on_the_results": {"notes": ["Through its 3 H, 3 Se and 3 I, Hf shares faces with 6 Hf.", "The strongest bonds, judged by their lengths, form layers, and the shortest contact between those is Se–I at 3.91 Å.", "The formation energy is relative to hcp Hf, H₂ molecules, trigonal Se and solid I₂.", "No moments survive from a start with parallel spins.", "The band gap is indirect, from a point near k = (0.07, 0.02, 1.5) to a point near k = (0.22, 0.01, 0.03). The least direct gap lies at a point near k = (0.1, 0.1, 0). Here k is in the reciprocal axes of the conventional cell."]}, "run_times": {"relaxation_and_ground_state": ["The learned potential PET-MAD, first guess at the structure, which DFT may not use (4 atoms): 17 s on 4 vCPUs (Intel Xeon).", "Our DFT code, r²SCAN+rVV10 single point, 2 runs (4 atoms): 4 s (81 k-points) and 7 s (108 k-points, spin-polarised) on 4 vCPUs (AMD EPYC).", "Our DFT code, r²SCAN+rVV10 relaxation, 2 runs (4 atoms): 11 s (108 k-points, 7 steps) and 14 s (500 k-points, 5 steps) on 4 vCPUs (AMD EPYC).", "Our DFT code, r²SCAN+rVV10 single point with band energies, 3 runs (4 atoms, 128 k-points): from 5 s (bands at 42 k-points) to 8 s (bands at 96 k-points) on 4 vCPUs (AMD EPYC), summing to 20 s.", "Our DFT code, r²SCAN+rVV10+SOC single point with band energies (4 atoms, 81 k-points, bands at 12 k-points): 6 s on 4 vCPUs (AMD EPYC).", "Our DFT code, r²SCAN+rVV10+SOC single point with band energies (4 atoms, 81 k-points, with a search for the band edges over many further k-points): 8 s on 16 vCPUs (AMD EPYC).", "Together these used 7.4 vCPU-minutes."]}}